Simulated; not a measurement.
{"formula": "Ca3Pd3Ge", "space_group": "Cmcm", "property": "barrier to an atom's migration", "of": {"atom": "Ca", "mechanism": "vacancy", "path": "the easiest"}, "method": {"name": "r²SCAN in a supercell, on paths from nudged elastic bands in the learned potential PET-MAD", "program": "The DFT code, with UPET 0.3.1 and ASE 3.30 for the paths", "known_error": "For vacancies in eight pure metals in our tests, plain r²SCAN missed measured barriers by 0.12 eV on average."}, "notes": ["The barrier is the least energy, above the lowest form of one isolated vacancy, at which the hops that were found join into an endless path. The energy to make the vacancy, its binding to other defects, and zero-point motion are left out.", "The supercell has 70 atoms and repeats every 10.6 Å, with the crystal's lattice held. The vacancy is neutral, since the crystal is a metal.", "The potential's own figures, the neighbours at the saddle and the size corrections come from structures that the learned potential PET-MAD relaxed and DFT didn't. The potential was trained on r²SCAN.", "Each energy has its own size correction, for the strain between the defect and its periodic copies, which the potential finds in a cell of 280 atoms.", "An element's sites are numbered in the order in which the structure lists them.", "The search follows a limited number of forms and hops, and can miss a lower path.", "Fixed settings of the search for hops, unless a run says otherwise: BFGS relaxes the defect's forms to 0.015 eV/Å or for 150 steps, whichever comes first. Each hop is first relaxed halfway along, in up to 5 of the roomiest ways past the atoms in between. Only hops that may bear on a barrier, and a few more, get a band, by one of those ways. Another way gets one only if its middle lies below that band's top, so a lower way can be missed. A band starts with 5 to 9 images between its ends, and has springs of 1 eV/Å² and the improved tangent. FIRE moves it to 0.3 eV/Å or for 25 steps, and then, with its top image climbing and looser limits for the others, to 0.04 eV/Å or for 80 steps. A band that passes a resting place is split there. A top image that hasn't settled is then moved on its own, by BFGS. A hop is given up if its ends relax to other places, if over 0.12 eV/Å is left on its top image, or if an atom jumps over 2.2 Å between images. In a larger cell BFGS relaxes each form and saddle to 0.01 eV/Å or for 110 steps, with a saddle kept from moving along its unstable mode, or along its band if none is found. It counts as lost there if its fastest atom's distance to one of its 4 nearest neighbours changes by over 0.3 Å. Any band still running 120 minutes into the search is stopped, and so is any relaxation at 180 minutes.", "Fixed settings of the denser bands in PET-MAD: up to 12 hops that still have no saddle, and may decide the easiest path or the barrier that was asked for, get such bands from two starts, and keep the lower. Those have 7 to 35 images between their ends, whatever number the run has set, and springs of 5 eV/Å². FIRE moves them whole for up to 250 steps, and only then do their top images climb, by BFGS. They are given up 220 minutes into the search, and in this potential the search's other two limits on time are 180 minutes longer than usual.", "Fixed settings of DFT's correction of a hop: it takes up to 10 quasi-Newton steps, which start from the potential's force constants and move no atom over 0.2 Å. They end once the next is predicted to change the energy by under 0.02 eV, or 0.06 after the last that is allowed, and that change is added. A saddle whose first forces reach 0.15 eV/Å (rms) is also tested by a step off it, if any step is left."], "structure": {"cell": {"a": 4.174, "b": 10.629, "c": 13.948}, "sites": [["Ca", "4c", 0, 0.0055, 0.25], ["Ca", "8f", 0, 0.2859, 0.103], ["Pd", "4c", 0, 0.7133, 0.25], ["Pd", "8f", 0, 0.4276, 0.5868], ["Ge", "4a", 0, 0, 0]], "relaxed_in": "r²SCAN", "starting_structure": "a calculated one from the Alexandria database"}, "values": {"barrier_eV": 0.56, "path_crosses_the_crystal": "along a", "hops_calculated_in_DFT": [{"between": "Ca2 and Ca2", "length_Å": 3.63, "saddle_above_the_lowest_form_eV": 0.56}], "energy_above_the_lowest_form_eV": {"Ca2": 0.0, "Ca1": 0.04}, "neighbours_of_the_moving_atom": {"at_the_limiting_saddle": "2 Pd at 2.73 Å and 2 Ge at 3.03 Å", "nearest_other_atom_there": "Ca at 3.54 Å", "nearest_Pd_there_had_they_not_moved": "2.47 Å", "nearest_Pd_when_it_is_on_its_lattice_site": "6 at 3.03 to 3.09 Å"}, "size_correction_in_the_barrier_eV": -0.03, "by_the_learned_potential_alone": {"barrier_eV": 0.67, "energies_along_the_limiting_hop_without_size_correction_eV": [0.0, 0.23, 0.58, 0.7, 0.54, 0.2, 0.0], "limiting_hop_bows_by_Å": 0.0}}, "ground_state": {"method": "r²SCAN", "program": "dft", "energy_above_hull_meV_per_atom": 55, "magnetic_order": "none"}, "notes_on_the_results": {"notes": ["As the potential relaxes it, without DFT, the vacancy is lowest at Ca2. It is 0.08 eV higher at Ca1.", "For the lowest vacancy, the limiting saddle and the other form, DFT's energy is that of a structure which the potential relaxed and DFT didn't, since DFT's forces on it were already small. Only hops between Ca's own sites were tried, though in an alloy a path through another element's may be lower.", "On the potential's vacancy and saddle, r²SCAN found forces of 0.04 eV/Å (rms), for which the change from relaxing, under 0.02 eV, was only estimated.", "Of 7 candidate hops, the potential has a finished band for 3. With no correction for the cell's size, it has the limiting hop's top at 0.70 eV. The lowest hops that this calculation left to the potential are one from Ca2 to Ca1, of 3.74 Å, with its top at 0.82 eV; one from Ca2 to Ca1, of 3.62 Å along ⟨021⟩, at 0.89 eV. Those with no finished band include one from Ca2 to Ca2, of 4.17 Å along a, whose roughly relaxed middle lies at 1.64 eV.", "By the potential alone, on structures that it relaxed and with its size corrections, joining hops into one network in the ac plane takes 0.15 eV more than its own easiest path.", "Joining hops into one network in all three directions takes 0.77 eV, by a calculation that rests partly on structures which only the potential relaxed.", "In the supercell the potential has 0.70 eV for the saddle that limits its own easiest path, and on the same structures, with no atom moved, a second potential, PET-OMat, has 0.70 eV."]}, "run_times": {"this_property": ["The learned potential PET-MAD, relaxations and nudged elastic bands for a vacancy's hops, then single points of the smaller cell in PET-OMat (69 atoms, at least 3 paths, minima and saddles relaxed again with 279 atoms): 3.5 min on 16 vCPUs (AMD EPYC).", "The learned potential PET-MAD, finite-difference Hessian to precondition DFT's steps, 3 runs (69 atoms): 50 to 52 s each on 4 vCPUs (AMD EPYC), summing to 2.5 min.", "r²SCAN single point, 3 runs (69 atoms, 45 k-points): 2.3 to 6.8 min each on 16 vCPUs (Intel Xeon), summing to 13 min.", "Together these used 4.5 vCPU-hours."]}}